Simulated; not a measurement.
{"material": "amorphous SiO₂", "defect": "interstitial Ti", "method": "These results are calculated by density functional theory, in the hybrid HSE06 unless a key names another functional. The film is modelled by 6 periodic cells, with no surface, which were chosen from 12 for a low energy, a wide gap and few dangling bonds. First the learned potential PET-MAD-S 1.6 quenched them from the melt at about 80 K/ps, with springs to keep hot anions from pairing. r²SCAN then aged each by keeping whichever of over 100 local disturbances lowered it, and r²SCAN+rVV10 relaxed it to zero stress. Plain r²SCAN then relaxed its atoms once more. Each site is a random hollow of a cell. The film only relaxes about the defect, and isn't melted or annealed with it, so an impurity that was there during growth may be bonded otherwise. The search can move the defect by a bond or more, and to another place at each charge. Our plane-wave PAW DFT code relaxed each charge at fixed volume and spin, first in r²SCAN (500 eV) from distorted starts and from the neighbouring charges' structures, and then in HSE06 (450 eV) from the best of those, at the k-point (¼, ¼, ¼), with Γ too for the band edges. Spin–orbit coupling and zero-point motion are left out. Charged cells have Kumagai and Oba's correction, and vertical levels that of Gake et al., both in our own code, with the film's dielectric constants from perturbation theory in r²SCAN, at Γ in one to three of its cells.", "known_error": "In our tests, mostly on vacancies, H and main-group guests in oxides and nitrides, a site's thermodynamic level in HSE06 moved by 0.05 eV in VASP at the same structures (root mean square), by 0.2 in a cell four times as large, and by 0.2 with 60% more starts, which moved a mean of six sites by 0.1. Most hardly moved, and a few by 1 eV or more. Those starts moved HSE06's vertical levels by 0.4 eV, and formation energies in both HSE06 and r²SCAN by 0.2, apart from two sites in Si₃N₄. Where we compared them, HSE06's gaps of such cells lay from about 1.5 eV under measured ones (SiO₂ and AlN) to about 1 over (Nb₂O₅), so whether a level near an edge is in a real film's gap isn't settled.", "check_against_measurements": "In HSE06, eleven vertical levels in amorphous oxides were 0.9 eV from measured absorption, photoemission and detrapping energies (root mean square), which misses our bar of 0.6, though an absorption also has the attraction that these leave out. The error in a change was 1.2 eV, against 2.1 for predicting none. HSE06's thermodynamic levels in two silicate glasses failed against redox potentials in melts: under 80% of pairs were in order, and changes were worse than predicting none. A melt compensates each charge and these cells don't, and the errors follow the defect's charge, by about 1 eV for each unit.", "warnings": ["Some of these results are doubtful; see the notes after them."], "definitions": "A level is the Fermi level at which two relaxed charges are equal in energy, whatever barrier lies between them. A vertical level keeps the atoms of its first charge, and has no attraction between electron and hole. Each method's edges are its own highest filled and lowest empty levels of the same cell with nothing added. They can be tail states, and they and the film's own traps can lie on the miscoordinated atoms that a fast quench leaves. U is the level at which a charge gains an electron less that at which it loses one. It is given only at sites where every carrier is on or beside the defect, and the spin on the Ti changes in both steps with no bond between anions made or broken, so its mean needn't be the difference of the mean levels. A carrier counts as spread if under about half of it lies in a sphere of 15 atoms' volume. So small a cell can't hold a shallow, hydrogen-like state. A state with no unpaired electron is spin-restricted. Each method has its own state of each charge, which is the lowest that it found, except that one with a spread carrier has to be 0.7 eV lower to count, and one with a carrier trapped elsewhere 0.5 eV. Charges that weren't tried can be lower, as the film itself can trap further carriers. A bond is any contact within 0.45 Å of the covalent radii's sum that no third atom bridges at over 80°. Formation energies have the Fermi level at the method's own valence edge, and exchange atoms with ω-Ti. They leave out what the glass itself gained, where undoing the defect shows a gain. If the Ti held all the change, its formal valence would be the charge. An atom's spin or share is that in its Voronoi cell.", "charges_tried": ["+2", "+1", "0"], "charges_left_out_as_too_large_for_the_cell": ["+4", "+3"], "site": "1 of 6", "place_angstrom": [5.68, 1.2, 9.04], "the_host_cells_atoms_by_number_of_bonds_in_r2scan": {"O": {"2": 72}, "Si": {"4": 36}}, "structure_before_relaxing_made_from_the_r2scan_host": {"lattice_angstrom": [[11.376, -0.183, 0.083], [-0.183, 11.779, 0.377], [0.083, 0.377, 11.96]], "positions_angstrom": {"O1": [1.97, 9.82, 11.91], "O2": [2.3, 9.64, 4.19], "O3": [10.48, 2.21, 10.49], "O4": [1.3, 4.61, 3.98], "O5": [5.87, 3.27, 6.01], "O6": [4.55, 8.43, 3.78], "O7": [4.61, 11.02, 4.01], "O8": [11.03, 9.3, 10.87], "O9": [1.16, 7.24, 3.78], "O10": [1.61, 10.75, 9.49], "O11": [3.93, 6.27, 11.7], "O12": [4.97, 10.13, 6.44], "O13": [10.45, 5.49, 7.13], "O14": [9.49, 6.19, 12.12], "O15": [6.29, 6.56, 4.25], "O16": [8.74, 8.62, 4.32], "O17": [3.85, 6.69, 9.14], "O18": [0.23, 9.35, 2.57], "O19": [5.28, 1.68, 1.22], "O20": [6.49, 10.69, 10.13], "O21": [9.2, 9.83, 6.56], "O22": [8.81, 4.47, 2.39], "O23": [4.32, 10.02, 8.95], "O24": [0.41, 2.1, 4.07], "O25": [6.4, 5.69, 6.76], "O26": [2.71, 11.08, 7.15], "O27": [5.01, 6.68, 1.91], "O28": [6.47, 3.86, 8.61], "O29": [10.86, 10.85, 0.69], "O30": [0.01, 9.15, 5.22], "O31": [6.12, 5.9, 10.27], "O32": [1.33, 6.48, 8.06], "O33": [1.57, 1.25, 7.79], "O34": [4.58, 4.18, 1.63], "O35": [8.68, 10.7, 11.4], "O36": [2.53, 0.57, 12.23], "O37": [7.26, 2.81, 3.79], "O38": [0.4, 1.68, 1.44], "O39": [8.39, 0.94, 9.36], "O40": [8.34, 3.88, 6.79], "O41": [9.13, 7.06, 2.36], "O42": [0.98, 3.34, 6.29], "O43": [11.14, 4.56, 11.08], "O44": [3.51, 9.99, 1.9], "O45": [5.22, 8.38, 10.73], "O46": [10.27, 3.97, 5.01], "O47": [10.62, 11.44, 3.35], "O48": [2.98, 8.46, 7.41], "O49": [6.85, 8.41, 2.46], "O50": [8.49, 4.7, 10.19], "O51": [8.59, 6.02, 5.35], "O52": [1.84, 8.19, 9.87], "O53": [10.85, 8.11, 7.69], "O54": [10.34, 6.46, 9.56], "O55": [6.0, 0.86, 5.24], "O56": [10.48, 1.89, 7.87], "O57": [2.49, 5.82, 1.98], "O58": [6.36, 3.37, 11.1], "O59": [7.77, 2.43, 1.17], "O60": [2.82, 2.29, 1.79], "O61": [9.56, 1.97, 2.91], "O62": [0.11, 10.85, 7.28], "O63": [9.08, 9.69, 2.03], "O64": [10.58, 11.65, 9.97], "O65": [0.95, 3.55, 8.92], "O66": [7.04, 0.82, 11.59], "O67": [11.23, 5.51, 2.11], "O68": [4.67, 2.54, 3.69], "O69": [4.29, 10.86, 11.42], "O70": [7.08, 10.49, 5.05], "O71": [1.66, 2.88, 11.32], "O72": [7.17, 8.11, 6.27], "Si73": [8.43, 8.43, 2.76], "Si74": [10.99, 1.27, 2.9], "Si75": [2.52, 7.44, 8.6], "Si76": [9.83, 5.47, 10.72], "Si77": [10.29, 10.69, 11.25], "Si78": [1.83, 1.63, 0.7], "Si79": [5.08, 9.95, 10.34], "Si80": [6.75, 4.14, 7.05], "Si81": [5.96, 2.37, 4.67], "Si82": [9.43, 4.84, 6.08], "Si83": [3.73, 9.78, 3.46], "Si84": [5.6, 11.08, 5.29], "Si85": [8.33, 2.94, 2.59], "Si86": [7.11, 6.62, 5.65], "Si87": [11.09, 6.58, 8.14], "Si88": [2.96, 10.51, 0.49], "Si89": [1.41, 11.43, 8.04], "Si90": [4.35, 2.66, 2.11], "Si91": [10.75, 9.39, 6.72], "Si92": [0.4, 3.38, 10.44], "Si93": [3.75, 9.9, 7.46], "Si94": [4.8, 6.82, 10.46], "Si95": [0.4, 3.55, 4.8], "Si96": [1.25, 9.54, 10.5], "Si97": [0.92, 8.83, 3.95], "Si98": [9.98, 1.26, 9.28], "Si99": [6.57, 1.88, 0.26], "Si100": [9.66, 5.68, 1.75], "Si101": [1.19, 5.85, 2.94], "Si102": [0.66, 2.57, 7.66], "Si103": [8.03, 9.31, 5.59], "Si104": [5.67, 7.51, 3.1], "Si105": [7.53, 11.69, 10.82], "Si106": [10.56, 10.31, 2.19], "Si107": [3.94, 5.63, 1.33], "Si108": [6.88, 4.48, 10.05], "Ti109": [5.68, 1.2, 9.04]}}, "gap_in_hse06_ev": 7.56, "gap_in_r2scan_ev": 6.42, "levels": [{"charges": "+2/+1", "above_valence_edge_in_hse06_ev": 4.57, "below_conduction_edge_in_hse06_ev": 2.99, "above_valence_edge_in_r2scan_ev": 3.5}, {"charges": "+1/0", "above_valence_edge_in_hse06_ev": 5.29, "below_conduction_edge_in_hse06_ev": 2.27, "above_valence_edge_in_r2scan_ev": 4.52}], "vertical_levels": [{"from_charge": "+2", "to_charge": "+1", "above_valence_edge_in_hse06_ev": 5.68, "below_conduction_edge_in_hse06_ev": 1.89}, {"from_charge": "+1", "to_charge": "+2", "above_valence_edge_in_hse06_ev": 3.05, "below_conduction_edge_in_hse06_ev": 4.51}, {"from_charge": "0", "to_charge": "+1", "above_valence_edge_in_hse06_ev": 2.9, "below_conduction_edge_in_hse06_ev": 4.66}], "u_by_charge_in_hse06_ev": {"+1": 0.72}, "states_in_hse06": [{"charge": "+2", "unpaired_electrons": 2, "carriers": "on or beside the defect", "lowest_of_the_charges_tried_at_fermi_levels": "below 4.57 eV", "formation_energy_in_r2scan_ev": -4.73, "correction_included_in_hse06_ev": 2.02, "bonds_of_the_added_Ti": "O at 2.19, O at 2.24, O at 2.25, O at 2.28, O at 2.31 Å", "atoms_with_most_spin": [{"atom": "Ti109", "spin": 1.83}], "other_minima": [{"uncorrected_energy_over_this_in_hse06_ev": 0.53, "unpaired_electrons": 2}], "unpaired_electrons_tried_in_either_method": [0, 2], "starts": {"HSE06": 2, "r²SCAN": 19}, "largest_force_ev_per_angstrom": 0.036, "relaxed_positions_of_atoms_that_moved_over_0.15_angstrom": {"O1": [2.0, 10.05, 11.83], "O2": [2.53, 9.27, 4.15], "O4": [1.13, 4.49, 3.93], "O6": [4.91, 8.94, 3.07], "O7": [4.45, 11.13, 4.26], "O9": [1.15, 7.1, 3.63], "O10": [1.51, 10.63, 9.3], "O11": [3.74, 6.18, 11.76], "O12": [5.09, 10.17, 6.62], "O13": [10.38, 5.72, 6.96], "O15": [6.06, 6.89, 4.32], "O16": [8.61, 8.52, 4.26], "O17": [3.69, 6.59, 9.23], "O18": [0.43, 9.34, 2.54], "O20": [6.52, 10.57, 10.25], "O21": [9.26, 9.93, 6.31], "O22": [9.02, 4.35, 2.32], "O23": [4.26, 10.15, 9.1], "O24": [0.25, 2.02, 4.17], "O25": [6.26, 5.77, 6.72], "O28": [6.33, 3.97, 8.6], "O30": [0.11, 9.03, 5.14], "O31": [5.99, 5.87, 10.42], "O32": [1.21, 6.6, 8.11], "O34": [4.75, 4.11, 1.62], "O36": [2.52, 0.89, 11.87], "O40": [8.29, 4.05, 6.93], "O41": [9.54, 6.93, 2.48], "O43": [11.14, 4.75, 10.88], "O44": [3.16, 10.64, 2.03], "O45": [5.04, 8.35, 10.8], "O48": [3.04, 8.5, 7.56], "O49": [7.14, 7.93, 2.13], "O51": [8.38, 5.97, 5.22], "O52": [1.83, 8.15, 10.04], "O53": [10.83, 8.29, 7.66], "O54": [10.16, 6.57, 9.44], "O57": [2.47, 5.48, 1.91], "O61": [9.51, 1.8, 2.81], "O62": [0.16, 10.95, 7.02], "O63": [9.26, 9.5, 2.0], "O64": [10.64, 11.72, 10.1], "O67": [11.44, 5.36, 1.75], "O69": [4.38, 10.89, 11.62], "O71": [1.51, 3.33, 11.55], "Si73": [8.61, 8.22, 2.7], "Si76": [9.69, 5.59, 10.6], "Si82": [9.31, 4.93, 6.04], "Si83": [3.75, 9.99, 3.37], "Si86": [6.99, 6.72, 5.64], "Si87": [10.99, 6.74, 8.04], "Si88": [2.92, 10.8, 0.45], "Si91": [10.79, 9.46, 6.55], "Si95": [0.24, 3.49, 4.86], "Si97": [1.05, 8.71, 3.89], "Si100": [9.77, 5.59, 1.66], "Si101": [1.18, 5.69, 2.9], "Si104": [5.77, 7.61, 2.92], "Si107": [4.03, 5.5, 1.38], "Ti109": [1.54, 5.61, 11.89]}}, {"charge": "+1", "unpaired_electrons": 3, "carriers": "on or beside the defect", "lowest_of_the_charges_tried_at_fermi_levels": "above 4.57 eV and below 5.29 eV", "formation_energy_in_r2scan_ev": -1.23, "correction_included_in_hse06_ev": 0.62, "bonds_of_the_added_Ti": "O at 2.25, O at 2.27, O at 2.38, O at 2.47 Å", "atoms_with_most_spin": [{"atom": "Ti109", "spin": 2.56}], "unpaired_electrons_tried_in_either_method": [1, 3], "starts": {"HSE06": 2, "r²SCAN": 23}, "largest_force_ev_per_angstrom": 0.021, "relaxed_positions_of_atoms_that_moved_over_0.15_angstrom": {"O11": [3.96, 6.08, 11.71], "O17": [3.68, 6.47, 9.28], "O23": [4.28, 10.16, 9.01], "O36": [2.53, 0.68, 12.1], "O44": [3.38, 10.19, 1.97], "O48": [3.13, 8.39, 7.54], "O71": [1.67, 3.04, 11.36], "Ti109": [2.86, 4.58, 10.23]}}, {"charge": "0", "unpaired_electrons": 2, "carriers": "on or beside the defect", "lowest_of_the_charges_tried_at_fermi_levels": "above 5.29 eV", "formation_energy_in_r2scan_ev": 3.29, "bonds_of_the_added_Ti": "O at 2.10, O at 2.15, O at 2.35, Si at 2.62 Å", "atoms_with_most_spin": [{"atom": "Ti109", "spin": 1.84}], "other_minima": [{"uncorrected_energy_over_this_in_hse06_ev": 0.33, "unpaired_electrons": 2}, {"uncorrected_energy_over_this_in_hse06_ev": 1.59, "unpaired_electrons": 2}], "unpaired_electrons_tried_in_either_method": [0, 2, 4], "starts": {"HSE06": 3, "r²SCAN": 30}, "largest_force_ev_per_angstrom": 0.054, "relaxed_positions_of_atoms_that_moved_over_0.15_angstrom": {"O3": [10.7, 2.72, 10.49], "O4": [1.07, 4.65, 3.89], "O6": [4.65, 8.41, 4.01], "O8": [11.08, 9.5, 10.83], "O10": [1.7, 10.91, 9.51], "O11": [3.87, 6.55, 11.77], "O13": [10.4, 5.33, 7.37], "O14": [8.82, 6.74, 11.93], "O16": [8.65, 8.48, 4.31], "O18": [0.07, 9.46, 2.79], "O20": [6.56, 10.86, 10.04], "O22": [8.62, 4.64, 2.25], "O27": [4.73, 6.58, 2.23], "O28": [6.25, 3.81, 8.61], "O29": [10.81, 10.84, 0.84], "O30": [0.12, 8.95, 5.41], "O31": [5.94, 5.86, 10.32], "O33": [1.55, 1.21, 7.5], "O34": [4.48, 4.17, 1.44], "O36": [2.68, 0.31, 12.61], "O38": [0.49, 1.55, 1.5], "O39": [8.56, 1.19, 9.54], "O40": [8.24, 3.82, 6.91], "O43": [10.24, 4.94, 12.06], "O44": [3.66, 9.61, 1.9], "O45": [5.33, 8.45, 10.61], "O46": [10.2, 3.93, 5.15], "O47": [10.33, 11.57, 3.41], "O49": [6.8, 8.19, 2.43], "O50": [8.29, 4.84, 10.03], "O51": [8.61, 6.0, 5.57], "O52": [1.75, 8.3, 9.76], "O53": [10.62, 7.96, 7.82], "O54": [10.56, 6.23, 9.82], "O55": [6.04, 0.89, 5.08], "O56": [10.6, 2.07, 7.98], "O57": [2.26, 5.66, 1.75], "O61": [9.71, 2.3, 2.78], "O62": [0.08, 10.65, 7.46], "O63": [8.93, 9.71, 2.11], "O64": [10.74, 12.0, 10.26], "O65": [1.38, 3.44, 8.9], "O67": [11.19, 5.68, 1.88], "O68": [4.73, 2.68, 3.62], "O71": [1.85, 2.34, 11.23], "Si76": [9.41, 5.67, 10.84], "Si77": [10.34, 10.86, 11.32], "Si78": [1.92, 1.41, 0.76], "Si82": [9.38, 4.76, 6.26], "Si85": [8.35, 3.08, 2.51], "Si87": [11.06, 6.47, 8.27], "Si88": [3.09, 10.34, 0.58], "Si91": [10.72, 9.23, 6.82], "Si92": [0.91, 3.52, 10.51], "Si98": [10.15, 1.6, 9.47], "Si100": [9.49, 5.71, 1.37], "Si101": [1.04, 5.89, 2.86], "Si102": [0.81, 2.62, 7.65], "Si104": [5.64, 7.41, 3.25], "Si105": [7.62, 11.81, 10.79], "Si106": [10.39, 10.36, 2.32], "Si108": [6.7, 4.47, 10.02], "Ti109": [0.87, 5.73, 11.9]}}], "notes_on_the_results": {"warnings": ["HSE06 often shares a hole between two O in silica, as at five of our six sites of Al there, where spin resonance finds it on one."]}}